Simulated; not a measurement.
{"formula": "TlHfSe2F", "space_group": "P2_1/m", "property": "spin–orbit splittings at the band edges", "method": {"name": "r²SCAN with spin–orbit coupling", "program": "dft", "known_error": "In our tests on 11 semiconductors with no atom heavier than tellurium, r²SCAN's split-off energies were typically 5% under the measured ones (in Carrier and Wei, arXiv:cond-mat/0403409), while its gaps are usually too narrow, and its spin splittings have had only one test against measurement (Sakano et al., arXiv:1205.3005)."}, "notes": ["The bands, and so the gap, were made self-consistent with spin–orbit coupling, with no atom moved.", "The crystal has an inversion, which with time reversal keeps every level twofold, so no band's spins are split.", "Coordinates of k are in the reciprocal axes of the conventional cell.", "The remaining notes are on the crystal's structure and ground state.", "The gap in r²SCAN+rVV10 is typically 20 to 30% too narrow, by our tests."], "caution": "The crystal's structure or ground state is in some doubt; see the notes after the results.", "values": {"r²SCAN_gap_without_the_coupling_eV": 1.45, "r²SCAN_gap_with_the_coupling_eV": 1.37, "valence_top_at": "near k = (0.04, 0, 0.42)", "conduction_bottom_at": "near k = (0.42, 0, −0.42)", "valence_spin_splitting_meV": 0, "valence_spin_splitting_coefficient_α_eV_Å": 0, "conduction_spin_splitting_meV": 0, "conduction_spin_splitting_coefficient_α_eV_Å": 0}, "structure": {"cell": {"a": 7.96, "b": 3.798, "c": 8.732, "beta": 112.5}, "sites": [["Tl", "2e", 0.1862, 0.25, 0.2825], ["Hf", "2e", 0.3312, 0.25, 0.8008], ["Se", "2e", 0.6231, 0.25, 0.3869], ["Se", "2e", 0.7002, 0.25, 0.9897], ["F", "2e", 0.0668, 0.25, 0.692]], "relaxed_in": "r²SCAN+rVV10", "starting_structure": "a calculated one from the Alexandria database"}, "ground_state": {"method": "r²SCAN+rVV10", "program": "dft", "energy_above_hull_meV_per_atom": 46, "magnetic_order": "none"}, "notes_on_the_results": {"notes": ["Without the coupling, neither edge is a threefold level that lies clear of the other bands, so no split-off energy is given.", "The remaining notes are on the crystal's structure and ground state.", "The crystal's relaxation moved far from the starting structure."]}, "run_times": {"this_property": ["r²SCAN single point, 2 runs (10 atoms): 10 s (40 k-points) and 29 s (168 k-points) on 4 vCPUs (Intel Xeon).", "r²SCAN single point with band energies (10 atoms, 40 k-points, bands at 102 k-points): 5 s on 16 vCPUs (AMD EPYC).", "r²SCAN single point with band energies, 4 runs (10 atoms, 40 k-points): from 14 s (bands at 21 k-points) to 31 s (bands at 67 k-points) on 4 vCPUs (Intel Xeon), summing to 87 s.", "r²SCAN+SOC single point with band energies (10 atoms, 40 k-points, with a search for the band edges over many further k-points): 8 s on 16 vCPUs (AMD EPYC).", "Together these used 12 vCPU-minutes."]}}